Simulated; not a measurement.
{"formula": "K2YIO6", "space_group": "Fm-3m", "property": "spin–orbit splittings at the band edges", "method": {"name": "r²SCAN with spin–orbit coupling", "program": "dft", "known_error": "In our tests on 11 semiconductors with no atom heavier than tellurium, r²SCAN's split-off energies were typically 5% under the measured ones (in Carrier and Wei, arXiv:cond-mat/0403409), while its gaps are usually too narrow, and its spin splittings have had only one test against measurement (Sakano et al., arXiv:1205.3005)."}, "notes": ["The bands, and so the gap, were made self-consistent with spin–orbit coupling, with no atom moved.", "The crystal has an inversion, which with time reversal keeps every level twofold, so no band's spins are split.", "The remaining notes are on the crystal's structure and ground state.", "The gap in r²SCAN is typically 20 to 30% too narrow, by our tests."], "structure": {"cell": {"a": 8.226}, "sites": [["K", "8c", 0.25, 0.25, 0.25], ["Y", "4a", 0, 0, 0], ["I", "4b", 0.5, 0.5, 0.5], ["O", "24e", 0.2717, 0, 0]], "relaxed_in": "r²SCAN", "starting_structure": "a guess, made by putting other elements into another crystal's structure, and relaxing or resizing it with learned potentials"}, "values": {"r²SCAN_gap_without_the_coupling_eV": 3.08, "r²SCAN_gap_with_the_coupling_eV": 3.09, "valence_top_at": "Γ", "conduction_bottom_at": "X", "valence_split_off_energy_eV": 0.019, "valence_spin_splitting_meV": 0, "valence_spin_splitting_coefficient_α_eV_Å": 0, "conduction_spin_splitting_meV": 0, "conduction_spin_splitting_coefficient_α_eV_Å": 0}, "ground_state": {"method": "r²SCAN", "program": "dft", "energy_above_hull_meV_per_atom": 0, "magnetic_order": "none"}, "notes_on_the_results": {"notes": ["Without the coupling, the valence edge at Γ is a threefold level. With it, the edge there is fourfold, counting spins, and a twofold level lies 19 meV lower, which is the split-off energy.", "Without the coupling, the conduction edge isn't a threefold level that lies clear of the other bands, so it gets no split-off energy."]}, "run_times": {"this_property": ["r²SCAN+SOC single point with band energies (10 atoms, 4×4×4 k-mesh, with a search for the band edges over many further k-points): 6 s on 16 vCPUs (AMD EPYC)."]}}